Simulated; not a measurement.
{"property": "capture of carriers at a defect's level", "host": "silicon", "formula": "Si", "space_group": "Fd-3m", "defect": "B on a site of Si next to Pt on a site of Si", "symbol": "B_Si–Pt_Si", "level": "(0/-1)", "series": ["Capture at the levels of B_Si–Pt_Si in silicon", "Capture at the (0/-1) level of B_Si in silicon, alone and with a neighbouring defect", "Capture at the (0/-1) level of Pt_Si in silicon, alone and with a neighbouring defect"], "method": "Every value is calculated by DFT, and not measured, in our plane-wave PAW DFT code. Each is under its method's name: the screened hybrid HSE06; DD-r²SCAN, which is r²SCAN with a share of 1/ε∞ = 0.089 of unscreened exact exchange; the middle-range hybrid HISS; or plain r²SCAN, whose gap is too narrow. The cell has 216 sites, on r²SCAN's lattice, with a shifted 2×2×2 k-mesh and smooth cutoffs centred on 330 eV (HSE06 and HISS) and 570 eV (DD-r²SCAN and r²SCAN). Each charge's start came from a search of many sites, shapes and spins in r²SCAN and HSE06, on an earlier build. HSE06 relaxed those starts. To find two states that a downhill path joins, one charge's structure is then given the other charge and relaxed. Each method relaxed both states at those spins, and followed each along the line through the minima, with closed shells kept unpolarised. Lower electronic states were searched for at both minima's structures, and not at the other points. The points take a looser SCF tolerance than the default, which moved a test's energy by under 0.2 meV. Where the carrier leaves its orbital on the defect, the difference of the two curves is extended as a straight line. Levels have Kumagai and Oba's correction (Phys. Rev. B 89, 195205), and count from that method's own band edges. Cross-sections follow Alkauskas, Yan and Van de Walle (Phys. Rev. B 90, 075202), on each method's anharmonic curves. All take HSE06's electron–phonon coupling with the bands within 26 meV of the edge, uncorrected for the cell's charge, and a point charge's Sommerfeld factor at HSE06's harmonic mean mass. That analysis is by our own code. There is no spin–orbit coupling, dispersion term, vibrational entropy or narrowing of the gap by vibrations.", "lab_check": {"result": "This kind missed most of the marks that were set before it was compared with measurements. Only its levels passed. The figures are HSE06's, mostly for Si, Ge and GaN, and no gate oxide or silicon nitride was checked.", "levels": "Passed in HSE06 and DD-r²SCAN, and missed in the other two. 55 of 57 were found, and missed by 0.13 eV on average (10% of the gap), and by up to 0.67. DD-r²SCAN's missed by 0.13, HISS's by 0.18 and r²SCAN's by 0.28. Differences within a host missed by 0.14 eV, which is 90% of their mean size, though those over 0.2 eV had the right sign in 93% of pairs. The only three in oxides (Ga₂O₃ and ZnO) were all about 0.4 eV too shallow (34 to 71% of their depth). HSE06's gaps of GaN and AlN are 8% too narrow, and the other hybrids' 5 to 16% too wide. Oxides' gaps may be further off.", "relaxation_energies": "Missed. 20 were too large by 0.17 eV on average (53% of the measured mean), as an offset and not a factor, and the other hybrids' were larger still. In GaN about 0.07 eV of that comes from how the measured ones are defined. Changes within a host were good to 28%, and those over 0.1 eV had the right sign in 96% of pairs. Ten phonon energies were 37% too low, largely as they leave out the ions beyond the cell.", "light": "Missed. All 16 energies were too low, by 0.45 eV on average (17%; DD-r²SCAN's missed by 12% and HISS's by 11%) and by up to 1.3 in ZnO, though changes over 0.2 eV within a host all had the right sign. Ten widths in GaN were within 11% on average, but their order was unreliable.", "cross_sections": "Missed badly. 30 of 44 got a value. The 16 that release under three times their relaxation energy were off by a median factor of 10, and by up to 10⁵. The other 14 were off by a median factor of about 6,000, and by up to 10¹⁰ or more, nearly all too low, as were all 7 at attractive centres.", "barriers": "Missed. The cross-sections' own had a value for only 11, which missed by 0.02 eV on average, or as much as their size. Of the 16 classical barriers on the curves, 8 were under 0.1 eV, and the rest were 0.12 to 2.3 eV. So a high barrier or a small cross-section here doesn't show that the real capture is slow."}, "known_error": "A random sample, of 69 levels of 25 defects, was repeated in HSE06 in a cell about twice as large, at one k-point. In gaps over 2 eV the levels moved by 0.3% of the gap on average, the relaxation energies by 1.5% of their mean and the barriers by 5% of theirs. In narrower gaps those were 1.3%, 7% and 27%, the last mostly in a few cases. Cross-sections typically moved under twofold, but at worst by over 10⁵ (in Ge). By the later, fuller set of those repeats, about one in nine distances between the minima, and one in seven Huang–Rhys factors, moved by 10% or more. Searching 26 crossings in all coordinates changed their barriers by about 20% of their mean, and lowered 5 by over 0.1 eV. In a small cell, VASP's HSE06 repeated 172 sums of the two relaxation energies to 0.3% of their mean in the wider gaps, and to 0.5% in the narrower. In one more it ended in another electronic state, and was 55% higher. A barrier that rests on an extended curve is rough. Searching 61 defects again, with three times the random moves, found a lower state at 7 of their 183 stable charges (4%).", "definitions": "Q is the mass-weighted distance along the straight line from the higher charge's minimum (x = 0) to the lower's (x = 1). A charge's relaxation energy is its energy at the other's structure above its own minimum. Its phonon energy is from the cell's curvature along Q about that minimum, and its Huang–Rhys factor counts the phonons in its relaxation. A barrier on the curves is the least classical energy at which the two states meet, with the carrier at its band's edge. Tunnelling or a crossing off the line can make a real activation energy far lower, and a repulsive centre's field adds to it. Marcus's is (released − λ)²/4λ, for the mean relaxation energy λ, where the two are within twofold. A capture is inverted if it releases more than the final charge's relaxation energy. Light's energies are vertical ones, between the level and that band's edge. They're given where they lie in the gap and both charges keep the carrier on the defect, and don't show that it glows. A width is at half height, for a Gaussian. It takes one vibration along the line for all those in the cell, and so is narrower than they would give wherever soft and stiff ones both take part. A cross-section is for direct capture by many phonons alone, into one final structure, and is the coefficient over √(3kT/m), with the density-of-states mass. It leaves out capture through excited or hydrogen-like states, other vibrations, Auger capture and light, so a real one can be far larger. The carrier is taken to be in its band, though many oxides trap holes by themselves. A host's atom between the sites, with an empty site beside it, has sometimes just swung aside by about 1 Å, with its bonds whole. A small v is a vacancy.", "band_gap_eV": {"HSE06": 1.14, "DD-r²SCAN": 1.15, "HISS": 1.42, "r²SCAN": 0.77}, "level_above_valence_band_eV": {"HSE06": 0.71, "DD-r²SCAN": 0.73, "HISS": 0.9, "r²SCAN": 0.55}, "distance_between_the_minima_u½Å": {"HSE06": 1.19, "DD-r²SCAN": 1.19, "HISS": 1.17, "r²SCAN": 1.17}, "longest_move_of_an_atom_Å": {"HSE06": 0.07, "DD-r²SCAN": 0.07, "HISS": 0.07, "r²SCAN": 0.06}, "states": [{"charge": 0, "net_spin_μB": 1, "structure_in_HSE06": "One B lies on a 4-fold site of Si, with 3 Si at 2.07 Å and 1 Pt at 2.16 Å. One Pt lies 0.42 Å from a 4-fold site of Si, with 1 B at 2.16 Å and 3 Si at 2.38 Å. Those two atoms are 2.16 Å apart.", "relaxation_energy_eV": {"HSE06": 0.09, "DD-r²SCAN": 0.09, "HISS": 0.11, "r²SCAN": 0.08}, "phonon_energy_meV": {"HSE06": 23, "DD-r²SCAN": 23, "HISS": 25, "r²SCAN": 22}, "Huang_Rhys_factor": {"HSE06": 3.9, "DD-r²SCAN": 3.9, "HISS": 4.2, "r²SCAN": 3.5}}, {"charge": -1, "net_spin_μB": 0, "structure_in_HSE06": "One B lies on a 4-fold site of Si, with 3 Si at 2.04 Å and 1 Pt at 2.12 Å. One Pt lies 0.46 Å from a 4-fold site of Si, with 1 B at 2.12 Å and 3 Si at 2.36 Å. Those two atoms are 2.12 Å apart.", "relaxation_energy_eV": {"HSE06": 0.1, "DD-r²SCAN": 0.09, "HISS": 0.11, "r²SCAN": 0.08}, "phonon_energy_meV": {"HSE06": 24, "DD-r²SCAN": 24, "HISS": 26, "r²SCAN": 22}, "Huang_Rhys_factor": {"HSE06": 4.0, "DD-r²SCAN": 4.0, "HISS": 4.2, "r²SCAN": 3.6}}], "electron_capture": {"reaction": "B_Si–Pt_Si(0) + e⁻ → B_Si–Pt_Si(-1)", "centre": "neutral", "energy_released_eV": {"HSE06": 0.43, "DD-r²SCAN": 0.42, "HISS": 0.52, "r²SCAN": 0.22}, "barrier_rests_on_an_extended_curve_in": "HSE06, DD-r²SCAN, HISS and r²SCAN", "barrier_on_the_curves_eV": {"HSE06": 0.28, "DD-r²SCAN": 0.28, "HISS": 0.37, "r²SCAN": 0.06}, "Marcus's_barrier_eV": {"HSE06": 0.31, "DD-r²SCAN": 0.3, "HISS": 0.4, "r²SCAN": 0.07}, "emitted_light_eV": {"HSE06": 0.34, "DD-r²SCAN": 0.33, "HISS": 0.41, "r²SCAN": 0.14}, "its_width_at_0_K_eV": {"HSE06": 0.11, "DD-r²SCAN": 0.11, "HISS": 0.13, "r²SCAN": 0.1}, "absorbed_light_that_frees_the_carrier_eV": {"HSE06": 0.52, "DD-r²SCAN": 0.51, "HISS": 0.63, "r²SCAN": 0.3}, "doubts_on_the_cross_section": "In HSE06 the capture releases over three times its relaxation energy, where one vibration gives far too little, and other routes usually take over.", "direct_multiphonon_cross_section_at_300_K_cm²": {"HSE06": 4.8e-19, "DD-r²SCAN": 5.8e-19, "HISS": 5.9e-20, "r²SCAN": 1.2e-16}, "its_range_among_the_hybrids_in_decades": 1.0, "in_HSE06": {"coupling_eV_per_u½Å": 0.0043, "coupling_taken_at": "B_Si–Pt_Si(-1)", "Sommerfeld_factor_at_300_K": 1.0, "coefficient_at_300_K_cm³_per_s": 9.9e-12, "cross_section_cm²": {"150 K": 3.4e-20, "450 K": 2.5e-18}, "its_activation_energy_near_300_K_eV": 0.11}}, "hole_capture": {"reaction": "B_Si–Pt_Si(-1) + h⁺ → B_Si–Pt_Si(0)", "centre": "attractive", "energy_released_eV": {"HSE06": 0.71, "DD-r²SCAN": 0.73, "HISS": 0.9, "r²SCAN": 0.55}, "barrier_rests_on_an_extended_curve_in": "HSE06, DD-r²SCAN, HISS and r²SCAN", "barrier_on_the_curves_eV": {"HSE06": 1.82, "DD-r²SCAN": 2.11, "HISS": 2.33, "r²SCAN": 1.03}, "Marcus's_barrier_eV": {"HSE06": 1.02, "DD-r²SCAN": 1.11, "HISS": 1.44, "r²SCAN": 0.71}, "emitted_light_eV": {"HSE06": 0.62, "DD-r²SCAN": 0.64, "HISS": 0.79, "r²SCAN": 0.47}, "its_width_at_0_K_eV": {"HSE06": 0.11, "DD-r²SCAN": 0.1, "HISS": 0.12, "r²SCAN": 0.09}, "absorbed_light_that_frees_the_carrier_eV": {"HSE06": 0.8, "DD-r²SCAN": 0.82, "HISS": 1.01, "r²SCAN": 0.63}, "doubts_on_the_cross_section": "In HSE06 the capture releases over three times its relaxation energy, where one vibration gives far too little, and other routes usually take over. An attractive centre often captures much faster through its hydrogen-like states.", "direct_multiphonon_cross_section_at_300_K_cm²": {"HSE06": "under 1e-24", "DD-r²SCAN": "under 1e-24", "HISS": "under 1e-24", "r²SCAN": 3.4e-22}, "in_HSE06": {"coupling_eV_per_u½Å": 0.025, "coupling_taken_at": "B_Si–Pt_Si(0)", "Sommerfeld_factor_at_300_K": 6.9}}, "agreement_between_methods": {"the_level_lies": {"in the gap's upper half": "HSE06, DD-r²SCAN, HISS and r²SCAN"}, "the_lower_barrier_on_the_curves_is": {"the electron's": "HSE06, DD-r²SCAN, HISS and r²SCAN"}, "the_electron's_capture_is": {"inverted": "HSE06, DD-r²SCAN, HISS and r²SCAN"}, "the_hole's_capture_is": {"inverted": "HSE06, DD-r²SCAN, HISS and r²SCAN"}, "range_of_λ_among_the_hybrids_as_percent_of_its_mean": 17}, "atoms_in_HSE06": {"orbital_that_takes_the_carrier": "By Löwdin's projections at x = 0.5 and one k-point, which can make like atoms differ, it has 30% on B1 (mostly p), 11% on Pt1 (mostly s) and 5% on Si7 (mostly p), and 8% on the half of the atoms that is furthest from the defect.", "bonds_and_near_distances_that_change_most_Å_from_0_to_-1": ["B1–Pt1 2.156 → 2.119", "Si3–B1 2.066 → 2.043", "Si1–B1 2.066 → 2.043", "Si2–B1 2.066 → 2.044", "Si6–Pt1 2.381 → 2.362", "Si5–Pt1 2.380 → 2.362"], "columns": "atom | place at x = 0, in Å from the defect's middle | move to x = 1, in Å | moments at x = 0 and 1, in μB", "nearest_atoms": ["B1 | -0.62 0.62 0.62 | 0.00 0.00 0.00 | 0.19 0.00", "Pt1 | 0.62 -0.62 -0.62 | -0.02 0.02 0.02 | 0.18 0.00", "Si1 | -1.74 1.74 -0.71 | -0.01 0.01 0.04 | 0.03 0.00", "Si2 | 0.71 1.74 1.74 | -0.04 0.01 0.01 | 0.03 0.00", "Si3 | -1.74 -0.72 1.74 | -0.01 0.04 0.01 | 0.03 0.00", "Si4 | 2.15 -2.15 0.38 | -0.01 0.01 -0.06 | 0.04 0.00", "Si5 | -0.38 -2.15 -2.15 | 0.06 0.01 0.01 | 0.04 0.00", "Si6 | 2.15 0.38 -2.15 | -0.01 -0.07 0.01 | 0.03 0.00", "Si7 | -3.19 3.19 0.50 | -0.01 0.01 0.00 | 0.04 0.00"]}, "curves_in_HSE06": {"columns": "x | Q in u½Å | the cell's energy in eV above its own minimum, of B_Si–Pt_Si(0) | of B_Si–Pt_Si(-1). Brackets mark a point that the curve leaves out, as one charge's electrons are changing their state there or before it, and a dash one that wasn't obtained.", "points": ["-6.55 | -7.80 | (3.000) | –", "-4.00 | -4.76 | (1.159) | –", "-2.58 | -3.08 | 0.594 | (1.074)", "-1.24 | -1.48 | 0.139 | 0.471", "0.00 | 0.00 | 0.000 | 0.096", "0.25 | 0.30 | 0.006 | 0.054", "0.50 | 0.60 | 0.023 | 0.024", "0.75 | 0.89 | 0.051 | 0.006", "1.00 | 1.19 | 0.091 | 0.000", "2.20 | 2.63 | 0.439 | 0.142", "3.47 | 4.13 | 1.083 | 0.602", "4.76 | 5.67 | (2.015) | 1.400", "6.12 | 7.29 | (3.254) | 2.597"]}, "host_crystal": {"primitive_cell_Å": ["0.0000 2.7221 -2.7221", "-2.7221 -2.7221 0.0000", "0.0000 2.7221 2.7221"], "supercell_matrix": [[-3, -6, -3], [-3, 0, 3], [-3, 0, -3]], "nearest_image_Å": 16.3, "means_over_directions_in_HSE06": {"optical_permittivity": 11.22, "static_permittivity": 11.2}, "masses_of_one_band_and_valley_in_HSE06": {"electron": {"density_of_states": 0.32, "harmonic_mean": 0.26}, "hole": {"density_of_states": 0.57, "harmonic_mean": 0.22}}}, "run_times": ["HSE06 relaxation and search for lower electronic states in our DFT code, 3 runs (216 atoms): 36 to 40 s each on one H100.", "HSE06 in our DFT code: both charges' relaxations, the points of both curves, and the searches for lower electronic states (216 atoms): 354 s on one H100.", "HSE06 relaxation of the perfect supercell, and band edges in the primitive cell, in our DFT code (216 atoms): 14 s on one H100.", "HSE06 electron–phonon couplings with the band edges in our DFT code (216 atoms): 238 s on one H100.", "DD-r²SCAN in our DFT code: both charges' relaxations, the points of both curves, and the searches for lower electronic states (216 atoms): 1,181 s on one H100.", "DD-r²SCAN relaxation of the perfect supercell, and band edges in the primitive cell, in our DFT code (216 atoms): 26 s on one H200.", "HISS in our DFT code: both charges' relaxations, the points of both curves, and the searches for lower electronic states (216 atoms): 625 s on one H100.", "HISS relaxation of the perfect supercell, and band edges in the primitive cell, in our DFT code (216 atoms): 37 s on one H200.", "r²SCAN in our DFT code: both charges' relaxations, the points of both curves, and the searches for lower electronic states (216 atoms): 5,970 s on 32 vCPUs (AMD EPYC 9755).", "r²SCAN relaxation of the perfect supercell, and band edges in the primitive cell, in our DFT code (216 atoms): 57 s on 32 vCPUs (AMD EPYC)."]}